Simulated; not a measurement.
{"formula": "Ba(OH)I", "space_group": "Pnma", "property": "point defect", "of": {"defect": "K on Ba's site"}, "method": {"name": "r²SCAN+rVV10 supercell at one k-point, searched from several starting structures in PBEsol, corrected for its size, and set against HSE06's band edges", "program": "VASP 6.6.1, with our DFT code for the band edges and the permittivity, and pydefect 0.10.1 for the correction", "known_error": "Twenty-four acceptors' levels were 0.26 eV from measured ones on average, and mostly too deep, and localised holes were up to 0.8 eV too deep; formation energies were 0.5 eV off for Schottky and Frenkel pairs, nearly all in halides, and a like calculation of neutral oxygen vacancies was 0.8 eV off."}, "notes": ["Charges from +1 to −1 were calculated, in a supercell of 64 atoms whose images lie 12.0 Å apart. There, at one mean-value k-point, away from Γ, VASP relaxed ten defect structures with PBEsol, and then, with r²SCAN+rVV10, the best at each charge that the defect held. A relaxation stops, often at its first step in the second functional, once it is predicted to gain under 4 meV more in the first or 8 meV in the second, and that gain is counted. One that runs out of steps may have up to 50 meV left. The size correction (after Kumagai and Oba) uses a static permittivity of 7.2 to 9.9 by axis.", "The remaining notes are on the crystal's structure and ground state.", "The gap in r²SCAN+rVV10 is typically 20 to 30% too narrow, by our tests.", "With spin–orbit coupling a gap in r²SCAN+rVV10 is usually too narrow, so it needn't be nearer the real one than the gap without."], "caution": "Some of these results are doubtful; see the notes after them.", "values": {"host_band_gap_eV": 5.27, "stable_charges": [0, -1], "further_charges_may_be_stable": true, "transition_levels": [{"charges": "0/-1", "above_valence_band_eV": 1.17, "below_conduction_band_eV": 4.11, "kind": "hole localised at the defect"}], "formation_energy_with_fermi_level_at_valence_band_top_eV": {"+1": 2.0, "0": 1.76, "-1": 2.92}, "formation_energy_with_fermi_level_in_mid_gap_eV": 0.28, "growth_for_these_energies": {"favours_the_defect": "most", "chemical_potentials_from_elements_at_0_K_eV": {"K": -2.33, "Ba": -4.71}, "in_equilibrium_with": ["I₂ gas at 1000 K and 1 bar", "solid Ba(OH)₂ from the Materials Project", "solid KI from the Materials Project"]}, "unpaired_electrons": {"0": 1, "-1": 0}, "capture_of_a_carrier": {"charge_before": 0, "captures": "electron", "zero_phonon_line_eV": 4.11, "relaxation_energy_eV": 1.66, "mean_phonon_energy_meV": 29, "huang_rhys_factor": 57.4, "classical_barrier_to_nonradiative_capture_eV": 0.9, "emission_peak_if_radiative_eV": 2.44, "emission_width_at_300_K_eV": 0.73}}, "structure": {"cell": {"a": 7.981, "b": 4.481, "c": 11.002}, "sites": [["Ba", "4c", 0.1884, 0.25, 0.0813], ["O", "4c", 0.3676, 0.25, 0.4646], ["H", "4c", 0.285, 0.25, 0.4005], ["I", "4c", 0.4695, 0.25, 0.8195]], "relaxed_in": "r²SCAN+rVV10", "starting_structure": "a calculated one from the Materials Project"}, "ground_state": {"method": "r²SCAN+rVV10", "program": "our DFT code", "energy_above_hull_meV_per_atom": 0, "magnetic_order": "none"}, "notes_on_the_results": {"notes": ["Aligned by the mean electrostatic potential, HSE06's valence-band top lies 0.43 eV below r²SCAN+rVV10's, and its conduction-band bottom 0.15 eV above r²SCAN+rVV10's, whose gap is 4.70 eV with the supercell's settings. These values leave out spin–orbit coupling, which narrows the ground state's gap by 0.28 eV. Unless it is said below, a deep level stays put while those edges move, so its depth changes by that edge's shift.", "At the level (0/−1) the hole is localised on and around one O (one with 2 Ba, 1 H and 1 K neighbours). Its energy is taken from the orbital that it empties, in the distorted cell with that orbital filled, since r²SCAN would spread it out, and moves with the valence-band top from r²SCAN to HSE06. It isn't known whether the defect can turn positive, since no starting structure put a second hole into the first one's distortion.", "At a charge of −1, it has 3 O at 2.70 to 2.76 Å, 3 H at 2.88 to 3.27 Å and 5 I at 3.65 to 3.76 Å, where Ba had 3 O at 2.62 Å, 3 H at 3.00 to 3.23 Å and 5 I at 3.65 to 3.70 Å. At a charge of 0 the defect has the localised hole. 52% of its orbital is on one O, with 39% on one I nearby. The O's bond to H, of 0.97 Å, hardly changes, its 2 bonds to Ba, of 2.56 Å, lengthen by 0.08 Å, and its bond to K, of 2.70 Å, lengthens by 1.27 Å. The O moves 0.84 Å relative to those neighbours. Of the atoms that hold it, one I and one O close from 3.91 to 2.69 Å.", "At a charge of +1 it or the atoms near it can rearrange, but the best such structure that was found misses being stable by 0.24 eV where it comes nearest: it has 3 O at 2.71 to 2.89 Å, 4 H at 2.80 to 3.02 Å and 5 I at 3.30 to 3.68 Å, where Ba had 3 O at 2.62 Å, 2 H at 3.00 Å and 3 I at 3.66 Å, and lies 0.8 Å off the site, and 2 H atoms have moved 1.5 to 1.9 Å off their sites, and two O have formed a bond of 1.47 Å.", "At a charge of 0 the defect can capture an electron from the conduction-band bottom, which frees 4.11 eV. The atoms then move, by 7.8 amu^½ Å in mass-weighted distance, and give 1.66 eV to phonons, so the emission peaks at 2.44 eV. Of that relaxation, 0.26 eV is the correction for the cell's size, mostly for the ions' polarisation beyond it. The motion and its forces are only those within the cell. By the forces that set off that motion, the phonons' mean energy is 29 meV, and so the Huang–Rhys factor is 57. That makes the band 0.52 eV wide at half its height in the cold, and 0.73 eV at 300 K. The two states' parabolas cross 0.90 eV up, which is the classical barrier to capture without light. Any error in HSE06's gap passes into these energies. Stiff modes rule the phonons' mean energy, so the Huang–Rhys factor is a lower bound. In our tests in GaN, this method's emission peaks were 0.15 to 0.9 eV too low.", "By this method a hole also traps itself in the perfect crystal, by 0.57 eV, so no more than the rest of its depth binds it to the defect.", "H₂, I₂ and O₂ are taken as no richer than at 1000 K and 1 bar, and all else is at 0 K. With the Fermi level less than 2.35 eV below the conduction-band bottom its energy is below zero, so it would form until it had pushed the Fermi level back.", "Only the nearest neighbours are listed, so longer bonds may be left out. HSE06 often makes so wide a gap too narrow, by a few tenths of an eV or, in the widest, by over 2 eV, so levels may lie further from one edge or both than is given, and one just inside the true gap may be missed. The edges' error also passes into the formation energies of charged states, and of those with a shallow or localised carrier."]}, "run_times": {"this_property": ["Our DFT code, r²SCAN single point, 2 runs (16 atoms): 10 s (30 k-points) and 23 s (108 k-points) on 4 vCPUs (AMD EPYC).", "Our DFT code, r²SCAN single point with band energies (16 atoms, 30 k-points, bands at 66 k-points): 23 s on 16 vCPUs (Intel Xeon).", "Our DFT code, r²SCAN single point with band energies, 2 runs (16 atoms, 30 k-points): 13 s (bands at 6 k-points) and 14 s (bands at 9 k-points) on 4 vCPUs (AMD EPYC).", "Our DFT code, HSE06 single point with band energies (16 atoms, 20 k-points, bands at 2 k-points): 66 s on 16 vCPUs (AMD EPYC).", "Our DFT code, r²SCAN single point with band energies (16 atoms, 72 k-points, bands at 4 k-points): 18 s on 4 vCPUs (Intel Xeon).", "Our DFT code, r²SCAN DFPT Γ-point phonons, permittivity and Born charges with their ground state (16 atoms, 30 k-points, further k-points of its own for the field's response): 44 s on 16 vCPUs (AMD EPYC).", "pydefect, finite-size charge corrections, 19 runs: 2 to 3 s each on 4 vCPUs, summing to 53 s.", "Its runs, timed or not, include those on the perfect crystal, and any on an element, but not those behind its hull of competing phases."]}}